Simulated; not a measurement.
{"material": "Bi(0001) on Ta-ended TaB₂(0001) (aluminium diboride structure)", "family": "metal films on borides", "design": {"metal": "Bi(0001)", "substrate": "TaB2(0001):Ta"}, "interface": "Bi(0001) on Ta-ended TaB₂(0001) (aluminium diboride structure)", "metal_structure": "α-arsenic", "model": "A clean film on a clean face, at 0 K. It is strained to a common cell with at least six of its atoms to a layer, and never to a smaller one or a multiple of that, even where the two lattices match, so it usually meets the face at many different sites. The work of adhesion is the work to part them, or twice the metal's surface energy if that is less. The contact angle follows from it by the Young–Dupré equation.", "method": "r²SCAN+rVV10 with PAW at 450 eV, in the DFT code. The learned potential PET-MAD searched for the face's reconstruction and the film's placing, and DFT relaxed the lowest that it found, with the ceramic's lower half held and the film's outer layers rigid. There is no dipole correction. Each material's crystal and surface energy, and an insulator's band edges, were calculated once beforehand, and aren't among this design's timed runs.", "check_against_measurements": {"summary": "The work of adhesion was compared with published wetting, mostly read at second hand (Samsonov 1973, Passerone 2006 and 2007, and others). Nearly all is of liquid drops, whose works were divided by 0.78, the median ratio of the liquids' measured tensions to the calculated surface energies. On 18 pairs, changes were 1.21 J/m² off, against 1.36 for predicting none. All 18 were calculated to wet fully, though 13 were measured at over 90°, perhaps on oxidised faces. Each value is then twice the metal's surface energy, whatever the substrate. With one disputed pair, Cu on TiB₂, the method is no better than predicting no change. The height is unchecked. Those pairs are all on TiB₂, ZrB₂ and HfB₂, so the other borides are unchecked, as are films of Sb, Bi and compounds.", "properties": {"work of adhesion": {"bar": "missed, with an error in a change of 1.21 J/m² where at most 0.45 was allowed, and 55% of signs right where 80% were needed", "least_change_taken_as_resolved": "1.3 J/m²"}}}, "warnings": ["There is no spin–orbit coupling, which weakens the bonds of metallic bismuth, and lowers the conduction edge of a compound of lead or bismuth."], "work_of_adhesion_J_per_m2": 0.62, "work_to_part_J_per_m2": 1.7, "work_to_part_before_sides_relax_J_per_m2": 1.85, "work_to_part_by_PET_MAD_J_per_m2": 1.1, "given_back_as_sides_relax_J_per_m2": {"film": 0.13, "ceramic": 0.02}, "contact_angle_degrees": 0, "metal_surface_energy_J_per_m2": 0.31, "ceramic_surface_energy_mean_of_both_faces_J_per_m2": 2.98, "first_layer_above_highest_ceramic_atom_angstrom": 2.46, "first_layer_to_nearest_ceramic_atom": {"Bi–B": {"least_angstrom": 4.02, "mean_angstrom": 4.11, "film_atoms": 7, "film_atoms_near_the_least": 7, "near_means_within_angstrom": 0.35}, "Bi–Ta": {"least_angstrom": 2.78, "mean_angstrom": 2.83, "film_atoms": 7, "film_atoms_near_the_least": 7, "near_means_within_angstrom": 0.35}}, "in_the_top_angstrom_of_a_cell_of_the_bare_face": "1 Ta", "area_angstrom2": 123.7, "film_principal_strains": [0.0573, -0.0553], "angle_as_laid_between_film_shortest_in_plane_bond_and_face_shortest_repeat_degrees": 9.8, "k_mesh": [3, 2, 1], "crystals": ["Bi is indexed in R-3m, with a = 4.521 Å, c = 12.034 Å, as DFT relaxed it. It started from the Crystallography Open Database's entry 9009658, which PET-MAD relaxed first."], "structure_relaxed_by_PET_MAD": {"cell_angstrom": [[-1.543, 8.018, 0.0], [-15.431, 0.0, 0.0], [0.0, 0.0, 31.311]], "elements": ["B", "B", "B", "B", "B", "B", "B", "B", "B", "B", "B", "B", "B", "B", "B", "B", "B", "B", "B", "B", "B", "B", "B", "B", "B", "B", "B", "B", "B", "B", "Ta", "Ta", "Ta", "Ta", "Ta", "Ta", "Ta", "Ta", "Ta", "Ta", "Ta", "Ta", "Ta", "Ta", "Ta", "B", "B", "B", "B", "B", "B", "B", "B", "B", "B", "B", "B", "B", "B", "B", "B", "B", "B", "B", "B", "B", "B", "B", "B", "B", "B", "B", "B", "B", "B", "Ta", "Ta", "Ta", "Ta", "Ta", "Ta", "Ta", "Ta", "Ta", "Ta", "Ta", "Ta", "Ta", "Ta", "Ta", "B", "B", "B", "B", "B", "B", "B", "B", "B", "B", "B", "B", "B", "B", "B", "B", "B", "B", "B", "B", "B", "B", "B", "B", "B", "B", "B", "B", "B", "B", "Ta", "Ta", "Ta", "Ta", "Ta", "Ta", "Ta", "Ta", "Ta", "Ta", "Ta", "Ta", "Ta", "Ta", "Ta", "Bi", "Bi", "Bi", "Bi", "Bi", "Bi", "Bi", "Bi", "Bi", "Bi", "Bi", "Bi", "Bi", "Bi", "Bi", "Bi", "Bi", "Bi", "Bi", "Bi", "Bi", "Bi", "Bi", "Bi", "Bi", "Bi", "Bi", "Bi", "Bi", "Bi", "Bi", "Bi", "Bi", "Bi", "Bi", "Bi", "Bi", "Bi", "Bi", "Bi", "Bi", "Bi"], "positions_angstrom": [[-12.346, 1.782, 5.5], [-13.889, 4.455, 5.5], [-15.432, 7.127, 5.5], [-9.259, 1.782, 5.5], [-10.802, 4.455, 5.5], [-12.346, 7.127, 5.5], [-6.173, 1.782, 5.5], [-7.716, 4.455, 5.5], [-9.259, 7.127, 5.5], [-3.087, 1.782, 5.5], [-4.63, 4.455, 5.5], [-6.173, 7.127, 5.5], [-15.432, 1.782, 5.5], [-1.544, 4.455, 5.5], [-3.087, 7.127, 5.5], [-10.802, 0.891, 5.5], [-12.345, 3.563, 5.5], [-13.888, 6.236, 5.5], [-7.715, 0.891, 5.5], [-9.258, 3.563, 5.5], [-10.802, 6.236, 5.5], [-4.629, 0.891, 5.5], [-6.172, 3.563, 5.5], [-7.715, 6.236, 5.5], [-1.543, 0.891, 5.5], [-3.086, 3.563, 5.5], [-4.629, 6.236, 5.5], [-13.888, 0.891, 5.5], [-15.431, 3.563, 5.5], [-1.543, 6.236, 5.5], [-13.888, 8.018, 7.149], [-13.888, 2.673, 7.149], [-15.431, 5.345, 7.149], [-10.802, 8.018, 7.149], [-10.802, 2.673, 7.149], [-12.345, 5.345, 7.149], [-7.716, 8.018, 7.149], [-7.716, 2.673, 7.149], [-9.259, 5.345, 7.149], [-4.629, 8.018, 7.149], [-4.629, 2.673, 7.149], [-6.172, 5.345, 7.149], [-1.543, 8.018, 7.149], [-1.543, 2.673, 7.149], [-3.086, 5.345, 7.149], [-12.345, 1.782, 8.772], [-13.888, 4.455, 8.772], [-15.431, 7.127, 8.772], [-9.259, 1.782, 8.772], [-10.802, 4.455, 8.772], [-12.345, 7.127, 8.772], [-6.172, 1.782, 8.772], [-7.716, 4.455, 8.772], [-9.259, 7.127, 8.772], [-3.086, 1.782, 8.772], [-4.629, 4.455, 8.772], [-6.172, 7.127, 8.772], [-15.431, 1.782, 8.772], [-1.543, 4.455, 8.772], [-3.086, 7.127, 8.772], [-10.802, 0.891, 8.772], [-12.345, 3.564, 8.772], [-13.888, 6.236, 8.772], [-7.716, 0.891, 8.772], [-9.259, 3.564, 8.772], [-10.802, 6.236, 8.772], [-4.629, 0.891, 8.772], [-6.172, 3.564, 8.772], [-7.716, 6.236, 8.772], [-1.543, 0.891, 8.772], [-3.086, 3.564, 8.772], [-4.629, 6.236, 8.772], [-13.888, 0.891, 8.772], [-15.431, 3.564, 8.772], [-1.543, 6.236, 8.772], [-12.347, 0.006, 10.435], [-13.889, 2.673, 10.445], [-15.425, 5.337, 10.427], [-9.26, -0.005, 10.428], [-10.808, 2.673, 10.424], [-12.348, 5.344, 10.434], [-6.168, -0.007, 10.437], [-7.707, 2.678, 10.424], [-9.25, 5.352, 10.434], [-3.093, 0.003, 10.434], [-4.63, 2.675, 10.444], [-6.175, 5.346, 10.442], [0.003, 0.012, 10.422], [-1.54, 2.671, 10.437], [-3.095, 5.339, 10.42], [-12.351, 1.791, 12.086], [-13.892, 4.45, 12.094], [-15.43, 7.124, 12.04], [-9.261, 1.782, 12.032], [-10.798, 4.464, 12.046], [-12.347, 7.13, 12.061], [-6.168, 1.775, 12.06], [-7.703, 4.458, 12.088], [-9.261, 7.123, 12.083], [-3.089, 1.785, 12.07], [-4.638, 4.459, 12.091], [-6.177, 7.126, 12.096], [-15.424, 1.783, 12.096], [-1.547, 4.451, 12.054], [-3.09, 7.134, 12.029], [-10.811, 0.898, 12.066], [-12.348, 3.567, 12.081], [-13.889, 6.228, 12.068], [-7.717, 0.883, 12.045], [-9.248, 3.57, 12.044], [-10.797, 6.245, 12.071], [-4.63, 0.888, 12.087], [-6.167, 3.568, 12.09], [-7.711, 6.235, 12.097], [-1.536, 0.897, 12.072], [-3.095, 3.566, 12.074], [-4.641, 6.24, 12.067], [-13.89, 0.898, 12.089], [-15.431, 3.563, 12.088], [-1.543, 6.236, 12.015], [-12.354, -0.016, 13.577], [-13.885, 2.675, 13.661], [-15.463, 5.37, 13.569], [-9.262, 0.024, 13.574], [-10.773, 2.694, 13.554], [-12.324, 5.356, 13.576], [-6.189, 0.008, 13.606], [-7.719, 2.648, 13.556], [-9.266, 5.322, 13.603], [-3.068, -0.004, 13.578], [-4.627, 2.665, 13.602], [-6.174, 5.356, 13.642], [-0.004, -0.047, 13.565], [-1.549, 2.678, 13.59], [-3.065, 5.37, 13.547], [-17.329, 9.315, 16.079], [-13.932, 5.303, 16.044], [-13.241, 9.694, 16.02], [-21.428, 7.885, 16.106], [-20.131, 12.188, 16.094], [-25.528, 6.796, 16.107], [-24.461, 11.739, 16.144], [-19.694, 9.849, 18.127], [-16.399, 6.381, 17.829], [-15.386, 10.883, 18.023], [-23.814, 8.744, 17.955], [-20.976, 5.289, 17.932], [-12.656, 7.439, 18.11], [-26.87, 12.245, 18.099], [-18.07, 11.898, 20.187], [-15.204, 8.462, 20.187], [-12.339, 5.026, 20.187], [-22.259, 10.753, 20.187], [-19.393, 7.317, 20.187], [-26.447, 9.608, 20.187], [-23.582, 6.171, 20.187], [-17.556, 9.226, 21.8], [-14.69, 5.789, 21.8], [-13.368, 10.371, 21.8], [-21.744, 8.08, 21.8], [-20.422, 12.662, 21.8], [-25.933, 6.935, 21.8], [-24.61, 11.517, 21.8], [-19.907, 9.989, 24.198], [-17.042, 6.553, 24.198], [-15.719, 11.135, 24.198], [-24.096, 8.844, 24.198], [-21.23, 5.407, 24.198], [-12.853, 7.698, 24.198], [-26.962, 12.28, 24.198], [-18.07, 11.898, 25.811], [-15.204, 8.462, 25.811], [-12.339, 5.026, 25.811], [-22.259, 10.753, 25.811], [-19.393, 7.317, 25.811], [-26.447, 9.608, 25.811], [-23.582, 6.171, 25.811]]}, "structure_relaxed_by_DFT": {"cell_angstrom": [[-1.543, 8.018, 0.0], [-15.431, 0.0, 0.0], [0.0, 0.0, 31.311]], "elements": ["B", "B", "B", "B", "B", "B", "B", "B", "B", "B", "B", "B", "B", "B", "B", "B", "B", "B", "B", "B", "B", "B", "B", "B", "B", "B", "B", "B", "B", "B", "Ta", "Ta", "Ta", "Ta", "Ta", "Ta", "Ta", "Ta", "Ta", "Ta", "Ta", "Ta", "Ta", "Ta", "Ta", "B", "B", "B", "B", "B", "B", "B", "B", "B", "B", "B", "B", "B", "B", "B", "B", "B", "B", "B", "B", "B", "B", "B", "B", "B", "B", "B", "B", "B", "B", "Ta", "Ta", "Ta", "Ta", "Ta", "Ta", "Ta", "Ta", "Ta", "Ta", "Ta", "Ta", "Ta", "Ta", "Ta", "B", "B", "B", "B", "B", "B", "B", "B", "B", "B", "B", "B", "B", "B", "B", "B", "B", "B", "B", "B", "B", "B", "B", "B", "B", "B", "B", "B", "B", "B", "Ta", "Ta", "Ta", "Ta", "Ta", "Ta", "Ta", "Ta", "Ta", "Ta", "Ta", "Ta", "Ta", "Ta", "Ta", "Bi", "Bi", "Bi", "Bi", "Bi", "Bi", "Bi", "Bi", "Bi", "Bi", "Bi", "Bi", "Bi", "Bi", "Bi", "Bi", "Bi", "Bi", "Bi", "Bi", "Bi", "Bi", "Bi", "Bi", "Bi", "Bi", "Bi", "Bi", "Bi", "Bi", "Bi", "Bi", "Bi", "Bi", "Bi", "Bi", "Bi", "Bi", "Bi", "Bi", "Bi", "Bi"], "positions_angstrom": [[-12.346, 1.782, 5.5], [-13.889, 4.455, 5.5], [-15.432, 7.127, 5.5], [-9.259, 1.782, 5.5], [-10.802, 4.455, 5.5], [-12.346, 7.127, 5.5], [-6.173, 1.782, 5.5], [-7.716, 4.455, 5.5], [-9.259, 7.127, 5.5], [-3.087, 1.782, 5.5], [-4.63, 4.455, 5.5], [-6.173, 7.127, 5.5], [-15.432, 1.782, 5.5], [-1.544, 4.455, 5.5], [-3.087, 7.127, 5.5], [-10.802, 0.891, 5.5], [-12.345, 3.563, 5.5], [-13.888, 6.236, 5.5], [-7.715, 0.891, 5.5], [-9.258, 3.563, 5.5], [-10.802, 6.236, 5.5], [-4.629, 0.891, 5.5], [-6.172, 3.563, 5.5], [-7.715, 6.236, 5.5], [-1.543, 0.891, 5.5], [-3.086, 3.563, 5.5], [-4.629, 6.236, 5.5], [-13.888, 0.891, 5.5], [-15.431, 3.563, 5.5], [-1.543, 6.236, 5.5], [-13.888, 8.018, 7.149], [-13.888, 2.673, 7.149], [-15.431, 5.345, 7.149], [-10.802, 8.018, 7.149], [-10.802, 2.673, 7.149], [-12.345, 5.345, 7.149], [-7.716, 8.018, 7.149], [-7.716, 2.673, 7.149], [-9.259, 5.345, 7.149], [-4.629, 8.018, 7.149], [-4.629, 2.673, 7.149], [-6.172, 5.345, 7.149], [-1.543, 8.018, 7.149], [-1.543, 2.673, 7.149], [-3.086, 5.345, 7.149], [-12.345, 1.782, 8.772], [-13.888, 4.455, 8.772], [-15.431, 7.127, 8.772], [-9.259, 1.782, 8.772], [-10.802, 4.455, 8.772], [-12.345, 7.127, 8.772], [-6.172, 1.782, 8.772], [-7.716, 4.455, 8.772], [-9.259, 7.127, 8.772], [-3.086, 1.782, 8.772], [-4.629, 4.455, 8.772], [-6.172, 7.127, 8.772], [-15.431, 1.782, 8.772], [-1.543, 4.455, 8.772], [-3.086, 7.127, 8.772], [-10.802, 0.891, 8.772], [-12.345, 3.564, 8.772], [-13.888, 6.236, 8.772], [-7.716, 0.891, 8.772], [-9.259, 3.564, 8.772], [-10.802, 6.236, 8.772], [-4.629, 0.891, 8.772], [-6.172, 3.564, 8.772], [-7.716, 6.236, 8.772], [-1.543, 0.891, 8.772], [-3.086, 3.564, 8.772], [-4.629, 6.236, 8.772], [-13.888, 0.891, 8.772], [-15.431, 3.564, 8.772], [-1.543, 6.236, 8.772], [-12.345, 0.002, 10.43], [-13.887, 2.673, 10.432], [-15.425, 5.344, 10.422], [-9.26, -0.007, 10.419], [-10.808, 2.672, 10.418], [-12.35, 5.346, 10.429], [-6.169, -0.003, 10.427], [-7.708, 2.676, 10.413], [-9.254, 5.35, 10.424], [-3.093, 0.002, 10.423], [-4.629, 2.673, 10.423], [-6.172, 5.346, 10.426], [0.004, 0.009, 10.416], [-1.542, 2.672, 10.428], [-3.092, 5.341, 10.416], [-12.347, 1.786, 12.107], [-13.89, 4.452, 12.108], [-15.425, 7.132, 12.074], [-9.257, 1.784, 12.052], [-10.794, 4.457, 12.07], [-12.348, 7.127, 12.092], [-6.169, 1.777, 12.08], [-7.708, 4.457, 12.086], [-9.259, 7.122, 12.095], [-3.088, 1.784, 12.088], [-4.633, 4.455, 12.093], [-6.176, 7.124, 12.104], [-15.428, 1.785, 12.103], [-1.548, 4.453, 12.068], [-3.084, 7.13, 12.055], [-10.808, 0.893, 12.078], [-12.348, 3.564, 12.099], [-13.89, 6.232, 12.092], [-7.718, 0.883, 12.068], [-9.247, 3.568, 12.064], [-10.794, 6.237, 12.083], [-4.633, 0.887, 12.092], [-6.169, 3.565, 12.086], [-7.711, 6.237, 12.114], [-1.534, 0.898, 12.079], [-3.09, 3.567, 12.079], [-4.635, 6.238, 12.09], [-13.884, 0.899, 12.106], [-15.431, 3.562, 12.106], [-1.548, 6.237, 12.047], [-12.352, -0.005, 13.617], [-13.894, 2.675, 13.673], [-15.471, 5.363, 13.596], [-9.268, 0.02, 13.588], [-10.767, 2.685, 13.579], [-12.318, 5.341, 13.602], [-6.192, 0.008, 13.64], [-7.712, 2.655, 13.578], [-9.255, 5.332, 13.628], [-3.061, 0.003, 13.59], [-4.63, 2.668, 13.592], [-6.179, 5.339, 13.645], [-0.002, -0.028, 13.589], [-1.552, 2.688, 13.626], [-3.08, 5.356, 13.583], [-17.351, 9.216, 16.099], [-14.016, 5.431, 16.052], [-13.188, 9.932, 16.12], [-21.372, 7.715, 16.069], [-20.112, 12.338, 16.204], [-25.577, 6.804, 16.119], [-24.457, 11.439, 16.243], [-19.752, 9.855, 17.918], [-16.63, 6.28, 17.765], [-15.482, 10.901, 17.841], [-23.743, 8.687, 17.765], [-21.047, 5.172, 17.848], [-12.668, 7.521, 17.936], [-26.922, 12.154, 17.882], [-18.068, 11.898, 20.091], [-15.202, 8.462, 20.091], [-12.337, 5.025, 20.091], [-22.257, 10.753, 20.091], [-19.391, 7.316, 20.091], [-26.445, 9.607, 20.091], [-23.579, 6.171, 20.091], [-17.554, 9.226, 21.704], [-14.688, 5.789, 21.704], [-13.365, 10.371, 21.704], [-21.742, 8.08, 21.704], [-20.42, 12.662, 21.704], [-25.931, 6.934, 21.704], [-24.608, 11.516, 21.704], [-19.905, 9.989, 24.102], [-17.04, 6.553, 24.102], [-15.717, 11.135, 24.102], [-24.094, 8.844, 24.102], [-21.228, 5.407, 24.102], [-12.851, 7.698, 24.102], [-26.96, 12.28, 24.102], [-18.068, 11.898, 25.715], [-15.202, 8.462, 25.715], [-12.337, 5.025, 25.715], [-22.257, 10.753, 25.715], [-19.391, 7.316, 25.715], [-26.445, 9.607, 25.715], [-23.579, 6.171, 25.715]]}, "work_of_adhesion_is_capped": "The calculated work to part is larger than the metal's own work of cohesion, so the work of adhesion is the latter. The work to part is the interface's, and a margin of under about 0.1 J/m² doesn't settle which would break first.", "run_times": ["search of a film's placings with PET-MAD (177 atoms): 240 s on 16 vCPUs (AMD EPYC).", "r²SCAN+rVV10 relaxation of a slab, 5 runs (42 to 177 atoms): 44 to 464 s each on 16 vCPUs (AMD EPYC, Intel Xeon)."]}